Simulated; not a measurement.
{"title": "A matched pair for the selective deposition of Mo: MoCp₂H₂, with no inhibitor, on oxidised Ru and on SiO₂", "precursor": "MoCp₂H₂ [bis(cyclopentadienyl)dihydridomolybdenum]", "co-reactant": "H₂ [hydrogen]", "series": ["Selective deposition: MoCp₂H₂ [bis(cyclopentadienyl)dihydridomolybdenum], with no inhibitor, on two surfaces. The first is each member in turn, and the second is amorphous SiO₂ with 4.1 OH per nm²", "Selective deposition: each precursor, with no inhibitor, on two surfaces. The first is a disordered RuO₂ layer on Ru(0001), with 3.8 OH per nm² (a model of ruthenium's native oxide), and the second is amorphous SiO₂ with 4.1 OH per nm²"], "method": "Plane-wave PAW DFT, on periodic slabs. Learned potentials quenched any glass and proposed the poses and paths, and r²SCAN+rVV10 refined the lowest, so it gives the structures, bond lengths and charges. The other functionals' energies are single points on those structures, with hybrids only where the slab has a gap. A lower pose or path may exist, and only a few sorts of first reaction were searched.", "known_errors": "Such calculations failed our test of whether they predict a measured selectivity. A kinetic rule, which we fixed beforehand, turned their energies into a call of growth on one surface, on the other, or with no selectivity. It was right for 22 of 50 published cases (44%), where always saying “no selectivity” is right for 25. Of the 25 selective cases it got 6 and had 3 backwards, and it called 9 of the other 25 selective. Where all the functionals agreed it was right for 19 of 38. On 24 further cases it got 11, as does that same guess. This tests the slabs, the energies and that rule together, and says nothing of any one energy's accuracy. The simpler comparisons of rates that are given here weren't tested themselves, and neither they nor the methods' agreement should be read as a forecast of whether or where a film grows. Each surface is one small, ideal patch, which is taken to stay as it is. A rate is that of the most reactive site that was found, however scarce, so a face with few such sites can seem as reactive as one with many. Steps, grain boundaries, dirt, later reactions, the precursor's decomposition in the gas and the growth of nuclei are left out, so a ratio of first steps' rates isn't a film's selectivity. This method's transition states missed our check against measurements: r²SCAN+rVV10 put 18 of 19, mostly of small molecules on silicon and metals, lower against the gas than experiments do, and was off by 0.38 eV on average (76% of their mean size, or 3.7 decades in a rate at 250 °C), and rev-vdW-DF2 by 0.30 eV (59%). A second check judged r²SCAN+rVV10's mean errors by pass marks that we fixed beforehand. Its measurements are mostly of small molecules, and its desorptions mostly of weakly bound ones, near 200 K. The 55 free-energy barriers to desorption from metals were 22% off, mostly too high, which passes, but is no better than guessing one value for all (rev-vdW-DF2 was 30% off, mostly too low, and misses). Without Au and Ag r²SCAN+rVV10's error is 32%, which would miss. The 31 on bare oxides and graphite were 18% off, which passes (rev-vdW-DF2 was 29% off, and misses). The 20 prefactors of desorption were 1.5 decades off, mostly too high, which only just passes, but is no better than guessing one value for all. The 16 free-energy barriers to a first reaction on metals were 26% off, mostly too low, which misses (rev-vdW-DF2 was 26% off, mostly too low, and misses). The 14 free-energy barriers to a layer's decomposition on metals were 51% off, mostly too high, which misses, and is no better than guessing one value for all (rev-vdW-DF2 was 50% off, and misses). The worst was four times too high, in a perfect layer that left its fragments no free site, and 3 more layers gave no value. The 10 chances that a precursor reacts at a collision were 4.2 decades off, too high in 8, which misses, and is no better than guessing one value for all (rev-vdW-DF2 was 4.0 decades off, too high in 8, and misses). About half of those references are our estimates from the dose that saturates a face, whereas the calculation is for its best site. The 12 chances that H₂ or CH₄ reacts at a collision with a metal were 1.6 decades off, too high in 12, which passes (rev-vdW-DF2 was 1.0 decades off, too high in 10, and passes). The 43 full layers' densities were 27% off, which misses. On metals the outcome was right for 42 of 43 molecules that react on heating, and 18 of 27 that leave whole, which misses. Another 5 of its slowest cases hadn't ended. No rate was checked for a precursor of Mo, Ru or Hf, on a native oxide, or for any precursor on a layer. The SiO₂ slab isn't in its lowest form. The values here count from the slab as it was prepared, unless they say otherwise.", "definitions": "Energies are electronic ones, in eV, with no zero-point term. A binding energy, a top and a reaction energy count from the surface and the molecule apart, and are negative where they lie lower. A reaction's top is its highest saddle, or what stands in for one, and its products may lie higher still. Its barrier is that top above the whole molecule's bound state, as it's given. No barrier was searched between that state and the gas or a path's start, so the desorption barrier is taken as the binding's size. A reaction's values are those of the site where its path was followed, and its product may lie lower at another. A table of the fastest reaction's rates takes each method's own fastest at each temperature. A star marks what is bound to the surface, and ·H a molecule or ligand that has taken up a hydrogen.", "rates": {"about": "Rates are by transition-state theory, from each named method's energies on r²SCAN+rVV10's structures, with a value for each temperature. The spread is the range of the methods' logarithms. rev-vdW-DF2 and optB88-vdW are close kin, so their agreement shows little. Gases are ideal, with their translation, rigid rotation, symmetry number and spin. Calculated vibrations are r²SCAN+rVV10's harmonic ones, of the whole molecule and of the surface's light atoms that it engages. A small imaginary one counts as real, and any under 50 cm⁻¹ is raised to that. Estimated vibrations come from a rule of ours, which turns a gas's rigid motions into soft vibrations and is fitted to calculated ones, so their prefactors are only typical ones. On 919 calculated states, most of them outside that fit, it misses the free energy's thermal part by 12% on average (about 13-fold in a rate at 280 °C), and by far more with bulky ligands, so it's shifted to match a like calculated state where there is one. Where H₂ meets a precursor's fragment, the estimate for a top or an added product is instead the median of the like calculated ones, which misses those by 7% on average. Every site is taken to cover 0.2 nm², to match the calculated one, to ignore its neighbours and to trap each molecule that strikes it while it's empty. Desorption follows from that by detailed balance. “At once” marks a constant over kT/h, about 10¹³ s⁻¹, where this theory fails and no spread is given. A reaction's rate is how fast an unreacted site is converted for good, if that were its only reaction. A product can fall back until its by-product leaves, or until a further step uses it up, which is assumed to take a second. Only the time that a site spends unreacted is counted, so a rate can exceed that step's. The rate includes the wait for a molecule, so it can't exceed the collisions, and methods that all reach that limit may still differ on the barrier. Tunnelling, other conformers and a weakly bound molecule's free gliding are left out, so the spread isn't the whole error. These are single steps on an ideal face, and not rates of growth.", "celsius": [150, 250, 350], "pressures_Pa": {"co-reactant": 100}}, "surfaces": {"oxidised Ru": {"is": "a disordered RuO₂ layer on Ru(0001), with 3.8 OH per nm² (a model of ruthenium's native oxide)", "note": "This is one patch of 1.6 nm², whose sites differ from each other and from other patches', and it has many forms of much the same energy. Its thickness and oxygen content were set, and not calculated. In r²SCAN+rVV10 some of its Ru have weak moments, which weren't checked against a measurement.", "work_function_eV": {"r²SCAN+rVV10": 5.54}}, "SiO₂": {"is": "amorphous SiO₂ with 4.1 OH per nm²", "note": "This is one patch of 1.5 nm² of one glass, whose sites differ from each other and from other patches'. It has strained small rings, and hollows about 5 Å deep.", "slab's_band_edges_from_the_vacuum_eV": {"r²SCAN+rVV10": {"highest_filled": -8.15, "lowest_empty": -1.93}, "HSE06-D3(BJ)": {"highest_filled": -9.09, "lowest_empty": -1.75}}}}, "precursor_on_the_clean_surfaces": {"oxidised Ru": {"cell": "1.57 nm², 132 atoms before the gas, 1×1 k-points and 540 eV", "doubts": ["Some of these results are doubtful; see the notes after them."], "whole_molecule": {"held_by": "1 bond between its Mo and the face's O", "shortest_distances_Å": {"its Mo to the face's O": 2.14}, "its_most_stretched_bond": "Mo–H, by 7%", "bader_charge_of_the_bound_molecule_e": 1.39, "binding_energy_eV": {"r²SCAN+rVV10": -1.99, "rev-vdW-DF2": -1.64, "optB88-vdW": -1.95, "spread": "0.35 eV (18%)"}, "vibrations": "calculated", "desorption": {"log10_prefactor_per_second_at_250_C": 18.5, "log10_rate_constant_per_second": {"r²SCAN+rVV10": [-4.0, 0.3, 3.2], "rev-vdW-DF2": [0.2, 3.7, 6.0], "optB88-vdW": [-3.5, 0.7]}}}, "fastest_reaction_by_r²SCAN+rVV10_at_250_C": {"equation": "MoCp₂H₂ → MoH(C₅H₅)₂* + H*", "doubts": ["Some of these results are doubtful; see the notes after them."], "sort": "scission of its Mo–H bond", "lengths_at_its_top_Å": {"Mo–H, parting": 2.17}, "bader_charge_of_the_gas's_atoms_at_its_end_e": 1.07, "vibrations": "calculated", "log10_prefactor_per_second_at_250_C": 13.3, "notes_on_the_results": {"doubts": ["By r²SCAN+rVV10 at 250 °C its product mostly falls back, so its rate rests on the assumed further step, and would be higher if that is quicker."]}}, "other_reactions": [{"equation": "MoCp₂H₂ → C₁₀H₁₁Mo* + H*, by C–H scission", "doubts": ["Some of these results are doubtful; see the notes after them."], "notes_on_the_results": {"doubts": ["At 250 °C its product mostly falls back.", "Its reaction energy is that of a lower form of the product, to which no way was calculated."]}}, {"equation": "O–H* + MoCp₂H₂ → O–MoH(C₅H₅)₂* + H₂", "r²SCAN+rVV10": {"reaction_energy_with_the_by_product_in_the_gas_eV": -0.87}}], "notes_on_the_results": {"doubts": ["The face has rearranged under the bound molecule, in that 2 of its Ru–O bonds parted. The binding includes that, and no barrier to it was searched for."]}}, "SiO₂": {"cell": "1.45 nm², 101 atoms before the gas, 1×1 k-points and 540 eV", "whole_molecule": {"held_by": "3 dihydrogen bonds between its H and the face's H", "shortest_distances_Å": {"its H to the face's H": 1.71}, "bader_charge_of_the_bound_molecule_e": 0.11, "binding_energy_eV": {"r²SCAN+rVV10": -1.25, "rev-vdW-DF2": -1.16, "optB88-vdW": -1.42, "HSE06-D3(BJ)": -1.36, "ωB97M-V": -1.31, "spread": "0.26 eV (21%)"}, "vibrations": "calculated", "desorption": {"log10_prefactor_per_second_at_250_C": 17.3, "log10_rate_constant_per_second": {"r²SCAN+rVV10": [3.9, 8.2], "rev-vdW-DF2": [5.0, 7.4, 9.0], "optB88-vdW": [4.9], "HSE06-D3(BJ)": [2.5, 5.4, 7.3], "ωB97M-V": [3.2, 5.9, 7.7]}}}, "fastest_reaction_by_r²SCAN+rVV10_at_250_C": {"equation": "O–H* + MoCp₂H₂ → O–MoH(C₅H₅)₂* + H₂", "doubts": ["Some of these results are doubtful; see the notes after them."], "sort": "exchange of its H with the face's O–H", "lengths_at_its_top_Å": {"O–H, parting": 2.14, "Mo–H, parting": 2.48, "H–H, forming": 0.76, "Mo–O, forming": 2.92}, "reaction_energy_with_the_by_product_in_the_gas_eV": {"r²SCAN+rVV10": -0.87, "rev-vdW-DF2": -0.86, "optB88-vdW": -1.23, "HSE06-D3(BJ)": -0.81, "ωB97M-V": -0.92, "spread": "0.42 eV (48%)"}, "desorption_barrier_of_the_by_product_eV": {"r²SCAN+rVV10": 0.06, "rev-vdW-DF2": 0.06, "optB88-vdW": 0.08, "HSE06-D3(BJ)": 0.08, "ωB97M-V": 0.08, "spread": "0.02 eV"}, "vibrations": "calculated", "log10_prefactor_per_second_at_250_C": 13.0, "notes_on_the_results": {"doubts": ["Bonds changed as its surface was relaxed, so that may differ from its description."]}}, "other_reactions": [{"equation": "O–H* + MoCp₂H₂ → O–MoH₂(C₅H₅)* + CpH", "r²SCAN+rVV10": {"reaction_energy_with_the_by_product_in_the_gas_eV": 1.22}}]}}, "co_reactant_on_the_clean_surface": {"oxidised Ru": {"cell": "1.57 nm², 132 atoms before the gas, 1×1 k-points and 540 eV", "whole_molecule": {"held_by": "no bond or hydrogen bond, going by distances", "shortest_distances_Å": {"its H to the face's Ru": 1.98}, "its_most_stretched_bond": "H–H, by 6%", "bader_charge_of_the_bound_molecule_e": 0.08, "binding_energy_eV": {"r²SCAN+rVV10": -0.27, "rev-vdW-DF2": -0.15, "optB88-vdW": -0.15, "spread": "0.12 eV (44%)"}, "vibrations": "calculated", "desorption": {"log10_rate_constant_per_second": {"r²SCAN+rVV10": ["at once", "at once", "at once"], "rev-vdW-DF2": ["at once", "at once", "at once"], "optB88-vdW": ["at once", "at once", "at once"]}}}, "fastest_reaction_by_r²SCAN+rVV10_at_250_C": {"equation": "OH* + H₂ → H* + H₂O", "sort": "condensation of its H–H with the face's O–H group", "lengths_at_its_top_Å": {"H–H, parting": 0.86, "H–O, forming": 1.56, "Ru–H, forming": 1.87}, "barrier_eV": {"r²SCAN+rVV10": 0.54, "rev-vdW-DF2": 0.55, "optB88-vdW": 0.61, "spread": "0.07 eV (13%)"}, "top_eV": {"r²SCAN+rVV10": 0.27, "rev-vdW-DF2": 0.4, "optB88-vdW": 0.46, "spread": "0.19 eV (70%)"}, "reaction_energy_with_the_by_product_in_the_gas_eV": {"r²SCAN+rVV10": 0.39, "rev-vdW-DF2": 0.43, "optB88-vdW": 0.5, "spread": "0.11 eV (28%)"}, "desorption_barrier_of_the_by_product_eV": {"r²SCAN+rVV10": 1.27, "rev-vdW-DF2": 1.13, "optB88-vdW": 1.16, "spread": "0.14 eV (11%)"}, "vibrations": "calculated", "log10_prefactor_per_second_at_250_C": 12.2}, "log10_rate_of_the_fastest_reaction_per_site_per_second": {"r²SCAN+rVV10": [-0.8, 0.0, 0.5], "rev-vdW-DF2": [-1.3, -0.6], "optB88-vdW": [-3.0, -1.8, -1.0]}, "other_reactions": [{"equation": "H₂ → H* + H*", "r²SCAN+rVV10": {"top_eV": -0.2, "reaction_energy_eV": -0.72}, "notes_on_the_results": {"doubts": ["At 250 °C its product mostly falls back."]}}]}}, "co_reactant_on_what_the_precursor_leaves_at_250_C": {"oxidised Ru": {"cell": "1.57 nm², 155 atoms before the gas, 1×1 k-points and 540 eV", "doubts": ["Some of these results are doubtful; see the notes after them."], "whole_molecule": {"held_by": "no bond or hydrogen bond, going by distances", "shortest_distances_Å": {"its H to the face's O": 2.51}, "bader_charge_of_the_bound_molecule_e": 0.0, "binding_energy_eV": {"r²SCAN+rVV10": -0.09, "rev-vdW-DF2": -0.11, "optB88-vdW": -0.13, "spread": "0.04 eV"}, "vibrations": "calculated", "desorption": {"log10_prefactor_per_second_at_250_C": 12.8, "log10_rate_constant_per_second": {"r²SCAN+rVV10": [12.8, 12.8, 12.8], "rev-vdW-DF2": [12.6, 12.7, 12.7], "optB88-vdW": [12.3, 12.4, 12.5], "spread": [0.5, 0.4, 0.3]}}}, "fastest_reaction_by_r²SCAN+rVV10_at_250_C": {"equation": "MoH(C₅H₅)₂* + H₂ → MoH₂(C₅H₅)* + CpH, with further changes of bonds", "doubts": ["Some of these results are doubtful; see the notes after them."], "sort": "transfer of its hydrogen to the fragment's C₅H₅", "lengths_at_its_top_Å": {"H–H, parting": 0.75, "H–C, forming": 3.64, "Mo–H, forming": 4.61}, "vibrations": "calculated", "log10_prefactor_per_second_at_250_C": 13.4, "notes_on_the_results": {"doubts": ["Another proposed path, which might be lower, came to nothing in DFT.", "A stretch of its way has no located saddle, and a higher one may lie there.", "Bonds changed as its surface was relaxed, so that may differ from its description.", "One of its bonds parts where no saddle was located, so its saddle is that of another stage.", "Its saddle is very loose, or another motion's.", "Bonds other than its own changed too, and the energies include that."]}}, "other_reactions": [{"equation": "MoH(C₅H₅)₂* + H₂ → MoH₂(C₅H₅)₂* + H*, with that H on an atom that held the fragment", "doubts": ["Some of these results are doubtful; see the notes after them."], "notes_on_the_results": {"doubts": ["Its top is a constrained structure, and no saddle.", "At its path's end the fragment's metal has lost its last bond to the face, which the equation doesn't show."]}}], "notes_on_the_results": {"doubts": ["The single point of the bound molecule has a force of 0.16 eV/Å, where the run that made its structure had 0.03."]}}, "SiO₂": {"cell": "1.45 nm², 122 atoms before the gas, 1×1 k-points and 540 eV", "whole_molecule": {"held_by": "no bond or hydrogen bond, going by distances", "shortest_distances_Å": {"its H to the face's H": 2.27}, "bader_charge_of_the_bound_molecule_e": 0.0, "binding_energy_eV": {"r²SCAN+rVV10": -0.14, "rev-vdW-DF2": -0.14, "optB88-vdW": -0.16, "HSE06-D3(BJ)": -0.17, "ωB97M-V": -0.14, "spread": "0.03 eV (21%)"}, "vibrations": "calculated", "desorption": {"log10_prefactor_per_second_at_250_C": 13.1, "log10_rate_constant_per_second": {"r²SCAN+rVV10": [12.6, 12.7, 12.7], "rev-vdW-DF2": [12.5, 12.6, 12.7], "optB88-vdW": [12.3, 12.5, 12.6], "HSE06-D3(BJ)": [12.2, 12.4, 12.5], "ωB97M-V": [12.5, 12.6, 12.7], "spread": [0.4, 0.3, 0.2]}}}, "fastest_reaction_by_r²SCAN+rVV10_at_250_C": {"equation": "MoH(C₅H₅)₂* + H₂ → MoH₂(C₅H₅)₂* + H*, with that H on an atom that held the fragment, and then MoC₁₀H₁₂ leaves to the gas", "doubts": ["Its top is the highest structure on the lowest way through all that DFT's search calculated, and may be no true saddle.", "Some of these results are doubtful; see the notes after them."], "sort": "scission of its H–H bond across the fragment's bond to the face", "lengths_at_its_top_Å": {"H–H, parting": 0.76, "H–O, forming": 2.15, "Mo–H, forming": 2.48}, "vibrations": "calculated", "log10_prefactor_per_second_at_250_C": 11.6, "notes_on_the_results": {"doubts": ["An approximate top stands in for its transition state, so its rate is rough.", "Its by-product was taken away and the rest relaxed. A short scan of any bond that held it met nothing harder than the reaction itself, but no saddle was searched for, so the rate is an upper limit."]}}, "other_reactions": [{"equation": "MoH(C₅H₅)₂* + H₂ → MoH₂(C₅H₅)* + CpH", "doubts": ["Some of these results are doubtful; see the notes after them."], "notes_on_the_results": {"doubts": ["Its top is a constrained structure, and no saddle."]}}]}}, "comparison": {"about": "These are calculated steps on ideal slabs, and no forecast of whether or where a film grows, even where the methods agree. A rule that we built on such steps called 22 of 50 published cases of selective deposition rightly (44%), where always saying “no selectivity” gets 25. What follows comes from the same states as the rates above. The precursor's uptake is how often an empty site gains it for at least a second. Where the bound molecule stays that long, every collision is assumed to count, less any that a calculated saddle before that state turns back. Otherwise it's the collisions times the chance of its likeliest reaction that leaves its central atom there. It has a range where a product can fall back or carry that atom off, or where the whole molecule, if it ignored its neighbours, would fill most sites but leaves within a second, as the further step that uses that state up takes a second or no time. Where r²SCAN+rVV10 has a by-product leave within that second, its calculated exit is the further step, and gives no range.", "log10_of_the_precursor's_uptake_on_oxidised Ru_over_that_on_SiO₂": {"rev-vdW-DF2": ["2.1 to 7.5", "1.8 to 6.9", "1.3 to 6.4"], "optB88-vdW": ["0.0 to 2.9", "0.6 to 3.2", "0.3 to 3.4"]}, "at_250_C": "By r²SCAN+rVV10, on oxidised Ru the precursor is taken up by reacting (MoCp₂H₂ → MoH(C₅H₅)₂* + H*), at about 10^1 s⁻¹, or at about 10^4 s⁻¹ if the whole molecule, which fills most sites but leaves within a second, is used up at once. On oxidised Ru that uptake is an empty site's, but most sites hold the whole molecule, and so react at about 10^-3 s⁻¹. On SiO₂ the precursor is taken up by reacting (O–H* + MoCp₂H₂ → O–MoH(C₅H₅)₂* + H₂), at about 10^-3 s⁻¹. Its calculated uptake is at least tenfold faster on oxidised Ru by r²SCAN+rVV10 and rev-vdW-DF2, but left undecided between the two by optB88-vdW. It's over 1 s⁻¹ on both by optB88-vdW."}, "run_times": {"about": "Measured hours of all the calculations that this pair draws on, most of which other records share. A card is a GPU.", "programs": ["dft", "dft", "PET-MAD-S 1.6.0", "PET-OMat-S 1.0.0", "dft-python", "dft-python", "simple-dftd3 1.7"], "r²SCAN+rVV10": {"core_hours": 5545.95, "card_hours": 0.78}, "rev-vdW-DF2": {"core_hours": 146.02}, "optB88-vdW": {"core_hours": 204.52}, "HSE06-D3(BJ)": {"core_hours": 12.56, "card_hours": 0.06}, "ωB97M-V": {"core_hours": 52.5, "card_hours": 0.17}, "searches, and other runs": {"core_hours": 2121.82, "card_hours": 0.2}}}